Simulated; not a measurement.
{"film": "amorphous In–Zn oxide (In:Zn = 2:1)", "defect": "two H in an oxygen vacancy", "method": "Plane-wave PAW DFT in VASP 6.6.1, with the potentials In_d, Ga_d_GW, Zn, O and H, at 450 eV, in a periodic amorphous cell of about 72 metal atoms, made self-consistent at the one k-point (¼, ¼, ¼). Each run begins with a rough one in PBEsol, which in a charged cell gives a BRMIX warning, as it starts from neutral atoms. Every run is a single point at a structure that r²SCAN relaxed in our DFT code, in a cell that a learned potential had quenched. A defect's structure is a minimum from a search about one site. It needn't be the lowest there, nor its charge the stable one. The cell has one defect for about 100 O, and a uniform background cancels any charge. Its O are matched to the perfect film's by the least movement, which also names any vacant site, and a distance from the defect is from the nearest of that site and its H. r²SCAN and LAK are meta-GGAs, and HSE06 is a screened hybrid. A quadrupole coupling, as NMR sees it, is C_Q = eQV_zz/h, where V_zz is the largest principal value in size of the electric field gradient at the nucleus, with the atoms at rest and no spin. η is that tensor's asymmetry, from 0 to 1, and near 1 the sign of C_Q means little. Q is 2.85783 for ²H, −25.58 for ¹⁷O, 772 for ¹¹⁵In, 107 for ⁷¹Ga and 122 for ⁶⁷Zn, in mb (Pyykkö, Mol. Phys. 116, 1328, 2018), the last good to 8%. The cores are frozen, so their polarisation is left out. The atoms described are any H, any hydroxyl's O, the nearest metal to any H on metal and, where electrons are trapped, the nearby metal or pair of metals whose spheres gain most s electrons in r²SCAN. Beside an H, those must also match the metals that hold the electrons in our DFT code. If that leaves no O or no metal, the most changed one is added, which is that within 4 Å whose 1s level the defect moves most, up or down. In, Ga and Zn count as bonded to O within 2.65, 2.35 and 2.5 Å, and to H within 2.45, 2.2 and 2.25, and H to O within 1.3.", "film's_making": "The film is modelled by 8 cubic, periodic and stoichiometric cells of 168 atoms, with no surface and no hydrogen of their own. A learned potential cooled each from a melt, at 30 K/ps from 1,900 to 700 K, at no pressure. Most compositions were cooled more slowly, but those like this one then tend to crystallise. r²SCAN relaxed the cells to zero pressure, though a cube keeps a shear stress of about 1 GPa, and aged them: it put a vacancy (neutral, and +2) or a proton at each O, or a hydride beside each metal atom, relaxed, undid that and relaxed again, and kept any form that was over 0.04 eV lower with no O–O or metal–metal bond. A wider search can still find lower ones. A sputtered or ALD film isn't made so, and its structure may differ.", "known_errors": "Against PySCF's r²SCAN with all electrons in 11 small molecules, the gradients at In, Ga and Zn were on average 10 to 12% too small with the usual potentials, and 2 to 4% with semicore ones, which free the next s and p shells. With either they were about 4% too small at O, and 3% too large at H. In four cells of amorphous InGaZnO₄, semicore potentials raised In's by 10%, Ga's by 9% and Zn's by 4%. No value here is corrected for that. In five defects' cells with the usual potentials, a cutoff of 600 eV or four k-points moved an element's in r²SCAN by under 1% on average. No larger cell was tried, and no second code has repeated a film.", "lab_check": "Against seven measured couplings of Zn, Ga and O in crystalline oxides and hydroxides, r²SCAN's median miss was 20%, which misses our bar of 15%, LAK's 20% and HSE06's 18%. r²SCAN's were 20 to 26% too small at three Ga, 43% at the one Zn, and up to 17% too large at three O. With semicore potentials, which we tried afterwards, its median miss was 18%. We found none at In or H, or in a film.", "series": "Quadrupole couplings: pairs of H in oxygen vacancies in amorphous In–Zn oxide (In:Zn = 2:1)", "cell": {"name": "cell 1, site 108", "atoms_with_no_defect": "In48 Zn24 O96", "side_Å": 13.05, "film's_density_g/cm³": 6.48}, "charge": "+2", "hydrogen_is": "one H on metal and a hydroxyl", "metals_about_the_vacant_site_in_the_perfect_film": "In2Zn2", "atoms_within_4_Å_of_the_defect_or_described_below,_by_their_numbers_in_this_cell,_xyz_in_Å": "the vacant site: 0.41 -0.07 0.48; H 167: 0.00 0.00 0.00; H 168: -0.59 -1.59 1.57; O 157: -0.81 -2.09 2.36; Zn 66: -1.42 0.96 0.12; In 45: 0.82 -1.27 -1.08; O 150: -2.66 -0.43 0.94; O 93: 2.64 -0.40 -0.56; In 43: -2.88 -1.30 2.94; In 30: 2.66 1.48 0.31; In 44: -1.37 -4.20 1.94; Zn 55: -2.67 -2.09 -0.17; Zn 69: 1.45 -1.46 3.42; O 160: 1.51 2.08 1.85; O 165: -0.98 -2.44 -1.06; O 164: -0.64 2.65 -0.78; O 97: -1.14 2.01 1.85; O 88: 2.39 -2.27 1.99; Zn 51: 0.08 1.52 3.30; O 132: 0.39 -0.10 4.34; O 130: 0.29 -0.99 -3.15; Zn 65: 0.11 3.27 0.94; O 142: 0.14 -4.79 0.58; O 140: -3.18 -3.48 2.91; Zn 56: 0.69 2.66 -2.15; O 120: -3.04 1.35 -1.31; O 119: -3.04 -3.99 0.41; O 84: 1.81 -3.20 -1.01; In 19: 3.96 -1.36 0.81; In 47: 2.11 -4.30 0.93; O 100: -2.34 -1.91 5.02; O 143: 2.44 2.97 -1.09", "nuclei": [{"nucleus": "²H of atom 167", "is": "an H on metal", "neighbours_(and_how_many_O_each_metal_has)": "Zn at 1.72 Å (4 O), In at 1.86 Å (4 O); nearest O at 2.73 and 2.84 Å", "C_Q_MHz": {"r²SCAN": 0.067, "LAK": 0.069, "HSE06": 0.069}, "η": {"r²SCAN": 0.14, "LAK": 0.14, "HSE06": 0.14}}, {"nucleus": "²H of atom 168", "is": "a hydroxyl's H", "neighbours_(and_how_many_O_each_metal_has)": "nearest O at 0.967 and 2.45 Å; its O has In at 2.21 Å (6 O), In at 2.28 Å (6 O)", "C_Q_MHz": {"r²SCAN": 0.304, "LAK": 0.305, "HSE06": 0.305}, "η": {"r²SCAN": 0.01, "LAK": 0.01, "HSE06": 0.01}}, {"nucleus": "¹⁷O of atom 157", "is": "a hydroxyl's O", "neighbours_(and_how_many_O_each_metal_has)": "In at 2.21 Å (6 O), In at 2.28 Å (6 O); H at 0.967 Å", "from_the_defect_Å": 0.97, "in_the_perfect_film": "Zn at 1.96 Å (4 O), Zn at 2.05 Å (4 O), In at 2.11 Å (6 O), In at 2.14 Å (6 O)", "moved_from_there_Å": 0.53, "in_the_perfect_film_in_r²SCAN": {"C_Q_MHz": 2.55, "η": 0.58}, "C_Q_MHz": {"r²SCAN": -6.31, "LAK": -6.61, "HSE06": -6.32}, "η": {"r²SCAN": 0.36, "LAK": 0.34, "HSE06": 0.37}}, {"nucleus": "⁶⁷Zn of atom 66", "is": "the nearest metal to an H on metal", "neighbours": "O at 2.04, 2.04, 2.07 and 2.20 Å; H at 1.72 Å; nearest metal Zn at 2.86 Å", "from_the_defect_Å": 1.72, "in_the_perfect_film": "O at 1.95, 1.96, 1.99 and 2.05 Å; nearest metal Zn at 2.84 Å", "moved_from_there_Å": 0.3, "in_the_perfect_film_in_r²SCAN": {"C_Q_MHz": 17.0, "η": 0.77}, "C_Q_MHz": {"r²SCAN": -14.8, "LAK": -15.0, "HSE06": -15.1}, "η": {"r²SCAN": 0.46, "LAK": 0.43, "HSE06": 0.41}}], "other_atoms_within_4_Å": {"columns": "the atom (and its neighbours), its distance from the defect in Å, C_Q in MHz in the perfect film in r²SCAN, the same here in r²SCAN, LAK and HSE06, and η here in r²SCAN", "rows": ["In 45 (4 O and 1 H, was 5 O) 1.86 -244 254 250 267 0.48", "O 150 (InZn3) 2.45 -1.54 -2.21 -2.08 -2.37 0.88", "O 93 (In3) 2.48 3.68 4.52 4.12 4.77 0.24", "In 43 (6 O) 2.68 -259 -131 -130 -140 0.71", "In 30 (5 O) 2.74 -212 316 314 333 0.23", "In 44 (6 O) 2.74 234 -168 -167 -177 0.95", "Zn 55 (4 O) 2.76 19.2 21.5 21.9 21.8 0.49", "Zn 69 (4 O) 2.76 -14.3 -32.0 -32.3 -33.8 0.21", "O 160 (In2Zn2) 2.78 -2.14 -2.07 -1.87 -2.27 0.71", "O 165 (In2Zn2) 2.79 -1.49 -2.02 -1.89 -2.05 0.49", "O 164 (InZn3) 2.84 -2.46 -2.34 -2.24 -2.46 0.49", "O 97 (InZn3) 2.94 -0.86 -0.53 -0.40 -0.68 0.51", "O 88 (In2Zn2) 3.09 1.44 -1.85 -1.75 -1.91 0.85", "Zn 51 (5 O) 3.26 21.3 -20.0 -20.3 -20.9 0.75", "O 132 (In2Zn2, was InZn2) 3.30 4.26 3.17 3.00 3.28 0.89", "O 130 (In4) 3.32 -2.51 -2.35 -2.25 -2.43 0.44", "Zn 65 (4 O) 3.39 30.6 31.6 32.0 32.1 0.62", "O 142 (In2Zn2) 3.43 2.72 2.86 2.66 3.03 0.83", "O 140 (In3Zn) 3.47 1.71 -1.99 -2.00 -2.00 0.57", "Zn 56 (4 O) 3.49 -21.4 -24.0 -24.4 -25.2 0.47", "O 120 (In2Zn2) 3.58 3.43 2.64 2.47 2.78 0.23", "O 119 (InZn3) 3.61 2.53 2.58 2.43 2.69 0.89", "O 84 (In3Zn) 3.74 2.87 2.68 2.48 2.86 0.29", "In 19 (6 O) 3.78 -247 -173 -172 -183 0.80", "In 47 (6 O) 3.88 262 286 282 300 0.59", "O 100 (In4) 3.88 -1.93 -2.09 -1.97 -2.24 0.91", "O 143 (In2Zn2) 3.98 1.73 1.91 1.84 1.97 0.79"]}, "run_times": ["r²SCAN ground state, with core levels and field gradients, in VASP, 2 runs (168 to 169 atoms): 677 to 785 s each on 16 vCPUs (AMD EPYC, Intel Xeon).", "LAK ground state, with core levels and field gradients, in VASP (169 atoms): 1,131 s on 16 vCPUs (AMD EPYC).", "HSE06 ground state, with core levels and field gradients, in VASP (169 atoms): 3,541 s on 16 vCPUs (AMD EPYC)."]}